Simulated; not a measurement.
{"formula": "C16H11AgF2N3O2P", "space_group": "P-1", "property": "Bader charges", "method": {"name": "r²SCAN+rVV10, with Bader's analysis of the density", "program": "our DFT code", "known_error": "In our tests on over 100 crystals, our DFT code's and VASP's mean charges of an element differed by 0.01 e in the median, and by about 0.3 e at most, in perchlorates, where our DFT code's match a calculation with all the electrons."}, "notes": ["Sites are numbered by element in the order of the structure's list, and are given only where an element's atoms differ by 0.05 e or more.", "A Bader charge is not an oxidation state: in a salt it's usually smaller, and in an alloy it also counts how the atoms share the space.", "Our own script averages the atoms' charges, and gives any maximum of the density on a bond between two like atoms of a non-metal or metalloid to those atoms.", "The remaining notes are on the crystal's structure and ground state.", "r²SCAN+rVV10 puts Cu's and Ag's filled d levels too high, so such a compound's gap is typically 0.6 to 1.1 eV too narrow, and can close."], "caution": "The crystal's structure or ground state is in some doubt; see the notes after the results.", "structure": {"cell": {"a": 6.984, "b": 8.06, "c": 15.071, "alpha": 101.1, "beta": 88.68, "gamma": 107.06}, "sites": [["Ag", "2i", 0.1359, 0.4323, 0.0512], ["C", "2i", 0.0062, 0.5873, 0.2383], ["C", "2i", 0.0459, 0.7142, 0.7824], ["C", "2i", 0.0737, 0.407, 0.6768], ["C", "2i", 0.1265, 0.7209, 0.6981], ["C", "2i", 0.1427, 0.5641, 0.6433], ["C", "2i", 0.2236, 0.5654, 0.557], ["C", "2i", 0.2587, 0.0431, 0.4921], ["C", "2i", 0.2926, 0.5705, 0.4822], ["C", "2i", 0.279, 0.056, 0.3979], ["C", "2i", 0.3087, 0.2671, 0.8756], ["C", "2i", 0.366, 0.5761, 0.3994], ["C", "2i", 0.4009, 0.572, 0.9014], ["C", "2i", 0.3982, 0.2579, 0.7928], ["C", "2i", 0.4309, 0.5836, 0.3241], ["C", "2i", 0.494, 0.5759, 0.8197], ["C", "2i", 0.4891, 0.4154, 0.7622], ["P", "2i", 0.2551, 0.9471, 0.1023], ["O", "2i", 0.1845, 0.765, 0.0486], ["O", "2i", 0.1997, 0.9962, 0.1966], ["N", "2i", 0.0192, 0.4365, 0.1856], ["N", "2i", 0.2411, 0.0326, 0.5673], ["N", "2i", 0.3063, 0.4205, 0.9287], ["H", "2i", 0.0285, 0.8326, 0.8255], ["H", "2i", 0.0618, 0.7072, 0.2112], ["H", "2i", 0.0846, 0.2831, 0.6372], ["H", "2i", 0.1736, 0.8442, 0.6739], ["H", "2i", 0.1334, 0.039, 0.3668], ["H", "2i", 0.2349, 0.1481, 0.9008], ["H", "2i", 0.379, 0.1853, 0.3915], ["H", "2i", 0.3409, -0.0463, 0.3617], ["H", "2i", 0.3956, 0.6924, 0.9465], ["H", "2i", 0.3932, 0.1311, 0.7513], ["H", "2i", 0.4334, 0.2994, 0.2007], ["F", "2i", 0.2051, 0.0755, 0.0454], ["F", "2i", 0.4902, 1.0159, 0.0972]], "relaxed_in": "r²SCAN+rVV10", "starting_structure": "a measured one from the Crystallography Open Database"}, "values": {"mean_charges_e": {"Ag": 0.65, "C": 0.18, "P": 3.86, "O": -1.53, "N": -1.31, "H": 0.11, "F": -0.85}, "charges_of_unlike_sites_e": {"C1": 0.52, "C2": 0.54, "C3": -0.01, "C4": -0.01, "C5": 0.1, "C6": -0.13, "C7": 0.96, "C8": -0.07, "C9": 0.07, "C10": 0.55, "C11": -0.08, "C12": 0.52, "C13": 0.0, "C14": -0.12, "C15": -0.02, "C16": 0.1, "N1": -1.29, "N2": -1.34, "N3": -1.29, "H1": 0.11, "H2": 0.14, "H3": 0.1, "H4": 0.13, "H5": 0.12, "H6": 0.1, "H7": 0.09, "H8": 0.1, "H9": 0.14, "H10": 0.09, "H11": 0.11}, "mean_basin_volumes_Å3": {"Ag": 20.6, "C": 11.0, "P": 3.0, "O": 18.8, "N": 16.0, "H": 6.3, "F": 15.6}}, "ground_state": {"method": "r²SCAN+rVV10", "program": "our DFT code", "energy_above_hull_meV_per_atom": 346, "magnetic_order": "none"}, "notes_on_the_results": {"notes": ["The basins leave out 3% of the cell, where the density is under 0.001 electrons per bohr³.", "The remaining notes are on the crystal's structure and ground state.", "Its volume ends 6% smaller and its cell's a ends 7% shorter than in the measured structure from which it began. The calculation leaves out thermal and zero-point expansion."]}, "run_times": {"this_property": ["Our DFT code, r²SCAN+rVV10 single point with Bader charges (72 atoms, 60 k-points): 87 s on 16 vCPUs (AMD EPYC)."]}}